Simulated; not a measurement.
{"formula": "Na4Au2BiAs", "space_group": "Amm2", "property": "spin–orbit splittings at the band edges", "method": {"name": "r²SCAN with spin–orbit coupling", "program": "dft", "known_error": "In our tests on 11 semiconductors with no atom heavier than tellurium, r²SCAN's split-off energies were typically 5% under the measured ones (in Carrier and Wei, arXiv:cond-mat/0403409), while its gaps are usually too narrow, and its spin splittings have had only one test against measurement (Sakano et al., arXiv:1205.3005)."}, "notes": ["The bands, and so the gap, were made self-consistent with spin–orbit coupling, with no atom moved.", "Coordinates of k are in the reciprocal axes of the conventional cell.", "The remaining notes are on the crystal's structure and ground state.", "The ground state's two gaps alone don't show whether spin–orbit coupling has inverted the bands.", "Without spin–orbit coupling, the gap in r²SCAN of a compound of Pb, Bi or Po can be far wider than the real one, as it is in PbTe and Bi₂Te₃.", "With spin–orbit coupling a gap in r²SCAN is usually too narrow, unless the bands are inverted, so it needn't be nearer the real one than the gap without."], "caution": "Some of these results are doubtful; see the notes after them.", "structure": {"cell": {"a": 5.787, "b": 9.127, "c": 7.46}, "sites": [["Na", "4d", 0, 0.1744, 0], ["Na", "4e", 0.5, 0.1868, 0.315], ["Au", "4c", 0.2502, 0, 0.688], ["Bi", "2a", 0, 0, 0.3711], ["As", "2b", 0.5, 0, 0.9632]], "relaxed_in": "r²SCAN", "starting_structure": "a calculated one from the Open Quantum Materials Database"}, "values": {"r²SCAN_gap_without_the_coupling_eV": 0.55, "r²SCAN_gap_with_the_coupling_eV": 0.36, "valence_top_at": "near k = (0.01, 0.01, 0.6)", "conduction_bottom_at": "near k = (0, 0.04, 0.01)", "valence_spin_splitting_meV": 18, "conduction_spin_splitting_meV": 18, "conduction_spin_splitting_coefficient_α_eV_Å": 0.31}, "ground_state": {"method": "r²SCAN", "program": "dft", "energy_above_hull_meV_per_atom": 11, "magnetic_order": "none"}, "notes_on_the_results": {"notes": ["In so narrow a gap the coupling may have inverted the bands, which this calculation doesn't check.", "Without the coupling, neither edge is a threefold level that lies clear of the other bands, so no split-off energy is given.", "Spins at the valence edge: the band's two branches lie 18 meV apart, with their spins roughly along [0 1 0]. The edge is a valley away from the k-points at which time reversal makes them meet, so it has no linear coefficient. Of such points the band comes nearest to the edge at the zone-boundary point k = (0, 1, 0), 1.3 meV lower, near which its branches part by 2αk, with α of 0.34 eV Å along [1 0 0], 0.21 along [0 1 0], and next to nothing at right angles to both.", "Spins at the conduction edge: the band's two branches lie 18 meV apart. The edge lies 0.031 Å⁻¹ from Γ, where time reversal makes them meet, and 2.5 meV lower than the band there. Near Γ they part by 2αk, with a linear coefficient α of 0.31 eV Å along [0 1 0], 0.25 along [1 0 0], and next to nothing at right angles to both. The spins circle round the point at right angles to k, in Rashba's pattern. Their component along any one axis makes up at most 69% of their squared length, with each direction of k weighted by its splitting squared. But the spin–orbit field that splits the branches keeps less to one axis than the spins do, since they follow it more fully along some axes than along others. The field's share, which is the largest α² over the sum of α² along α's three principal axes, is 60%, and counts as the overall share. Rashba's pattern makes up 96% of the spins' squared length, with the same weights."]}, "run_times": {"this_property": ["r²SCAN+SOC single point with band energies (8 atoms, 105 k-points, with a search for the band edges over many further k-points): 17 s on 16 vCPUs (AMD EPYC)."]}}